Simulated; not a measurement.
{"formula": "NaCdAsO4", "space_group": "Pnma", "property": "elastic stiffness", "method": {"name": "r²SCAN, from the stresses under strains of about 1% with the atoms relaxed, at 0 K", "program": "dft", "known_error": "In our tests of r²SCAN on semiconductors and insulators without moments, the bulk modulus was typically 6% from the measured one (167 crystals), and the shear modulus 4%, mostly too high (57)."}, "notes": ["The constants are the independent ones, in Voigt's notation, with x along a and y in the plane of a and b.", "The first three moduli are a polycrystal's, as Hill's means of Reuss's and Voigt's bounds, and they give the sound speeds and the Debye temperature. The hydrostatic bulk modulus is a single crystal's, in the limit of zero pressure. The minimum conductivity is Cahill's estimate of what vibrations alone would carry in the same solid fully disordered, at high temperature, and isn't the crystal's.", "An elastically stable crystal can still have unstable vibrations.", "The remaining notes are on the crystal's structure and ground state.", "The gap in r²SCAN is typically 20 to 30% too narrow, by our tests."], "values": {"bulk_modulus_GPa": 80.4, "shear_modulus_GPa": 33.5, "young_modulus_GPa": 88.2, "poisson_ratio": 0.32, "elastically_stable": true, "elastic_constants_GPa": {"C11": 112, "C12": 63.2, "C13": 59.3, "C22": 125, "C23": 52.9, "C33": 136, "C44": 31.2, "C55": 40.6, "C66": 31.8}, "density_g_per_cm3": 4.75, "hydrostatic_bulk_modulus_GPa": 80.3, "bulk_modulus_bounds_GPa": [80.3, 80.4], "shear_modulus_bounds_GPa": [33.0, 33.9], "universal_anisotropy_index": 0.14, "bulk_over_shear_modulus": 2.4, "young_moduli_along_x_y_z_GPa": [70.5, 86.1, 100], "linear_compressibilities_along_x_y_z_per_TPa": [4.68, 4.04, 3.74], "longitudinal_sound_speed_km_per_s": 5.13, "transverse_sound_speed_km_per_s": 2.65, "mean_sound_speed_km_per_s": 2.97, "debye_temperature_K": 370, "minimum_lattice_thermal_conductivity_W_per_m_K": 1.0}, "structure": {"cell": {"a": 11.174, "b": 6.562, "c": 5.226}, "sites": [["Na", "4a", 0, 0, 0], ["Cd", "4c", 0.2182, 0.25, 0.4889], ["As", "4c", 0.3996, 0.25, 0.9348], ["O", "4c", 0.0402, 0.25, 0.6858], ["O", "4c", 0.3964, 0.25, 0.2559], ["O", "8d", 0.1714, 0.5486, 0.2934]], "relaxed_in": "r²SCAN", "starting_structure": "a measured one from the Crystallography Open Database"}, "ground_state": {"method": "r²SCAN", "program": "dft", "energy_above_hull_meV_per_atom": 0, "magnetic_order": "none"}, "run_times": {"this_property": ["r²SCAN relaxation in a fixed cell for the elastic constants, 7 runs (28 atoms, 48 k-points): from 40 s (1 step) to 2.2 min (5 steps) on 4 vCPUs, summing to 9.8 min."]}}